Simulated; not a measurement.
{"material": "amorphous Sb₃₃Te₃₅Se₃₂", "family": "infrared chalcogenide glasses", "design": {"base": "Se", "second": "Te", "second_percent": 35, "third": "Sb", "third_percent": 33, "fourth": null, "fourth_percent": 0}, "nominal_atomic_percent": {"Sb": 33.0, "Se": 32.0, "Te": 35.0}, "method": "One cell of this glass, which learned potentials quenched from the melt and DFT then relaxed. One cell's values scatter about the glass's. The melts were cooled under a load, which was chosen to bring six trial glasses near their measured densities. So fast a quench leaves more disorder than a real glass has, and the composition may really crystallise or unmix. The cells were relaxed in r²SCAN+rVV10 at one k-point, without spin, first by VASP and then more tightly by our DFT code, which moved this cell's atoms by up to 0.19 Å. The density, the neighbours, the spectrum and HSE06's levels are our DFT code's, of the cells as it left them. The moduli, the formation energy and any dielectric constant are VASP's, of the cells as VASP had left them. A cell counts as relaxed if no force is over 0.15 eV/Å. A learned potential proposes how the ions follow a strain or a field, and directions in which it slides are pinned. That can leave one cell's modulus a fifth too high. The moduli are Voigt's averages, an upper bound. Neighbours are counted within 0.4 Å of the sum of their covalent radii but not across four-membered rings, and their means are over the atoms. The mean bond length averages each kind of bond's median. The formation energy is from the elements' crystals and molecules, whose runs had their own cutoff and k-meshes, with no correction. The electrons' responses are plain r²SCAN's. The spectrum is our DFT code's, of independent electrons on a 2×2×2 mesh, with the empty bands raised by HSE06's shift. Tauc's line is fitted where α is 100,000 to 400,000 per cm. The index is at 1550 nm, from that spectrum alone. The index leaves out the defects' absorption, below the Tauc gap or under 0.25 eV in r²SCAN. From that cut up to the foot of the range of Tauc's fit, or to 0.2 eV above the cut if that is higher, ε₂ is capped by a curve of Tauc's form, (1 − cut/E)², which is scaled to meet the spectrum there, so that ε₂ falls to zero with no step. That shape is a choice. The cut, and the share of ε₂ that the cap keeps, are the whole glass's. A nearly gapless cell's index can be a fifth from the others'.", "check_against_measurements": {"summary": "Against measurements on chalcogenide films and glasses, this method's mean error, and its root-mean-square error in a change, were: density 3% low and 4% (32 cases, and 1 with no value); Young's modulus 14% low and 20% (32 cases); index 7% high and 11% (18 cases); dielectric constant κ 4% high and 24% (8 cases, and 2 with no value); Tauc gap 22% low and 29% (27 cases). Over amorphous materials of all sorts, they were 1% high and 2% for 50 bond lengths, and 1% high and 13% for 53 coordination numbers. Between like materials the Tauc gap did no better than predicting no change. There were too few cases to judge dielectric constant κ. No formation energy or thermal conductivity was compared. The check didn't have the cap on the spectrum, or our DFT code's relaxation, spectra and levels, so the errors with those are untested.", "properties": {"density": {"bar": "met", "least_change_taken_as_resolved": "10%"}, "Young's modulus": {"bar": "missed, with an error in a change of 20%, against a bar of 13% and 44% for predicting no change", "least_change_taken_as_resolved": "22%"}, "refractive index": {"bar": "missed, with an error in a change of 11%, against a bar of 3.5% and 22% for predicting no change", "least_change_taken_as_resolved": "13%"}, "mean bond length": {"bar": "missed, with an error in a change of 2.7% among films, against a bar of 2% and 22% for predicting no change", "least_change_taken_as_resolved": "4%"}, "mean coordination number": {"bar": "missed, with an error in a change of 13% (15% among films), against a bar of 10% and 69% for predicting no change", "least_change_taken_as_resolved": "17%"}}, "failed": {"Tauc gap, between like materials": "an error in a change of 29%, against a bar of 9% and 24% for predicting no change"}}, "atoms_in_the_cell": {"Sb": 34, "Se": 33, "Te": 36}, "density_g_per_cm3": 5.565, "youngs_modulus_gpa": null, "mean_coordination": 2.544, "mean_bond_length_angstrom": 2.76, "formation_energy_ev_per_atom": -0.088, "refractive_index": 3.98, "tauc_gap_ev": 1.022, "bulk_modulus_gpa": null, "shear_modulus_gpa": null, "hse06_gap_between_levels_at_gamma_ev": 1.133, "failures": ["It gave no response to a field. The electrons didn't reach self-consistency."], "structure_from_the_learned_potential": {"cubic_cell_side_angstrom": 14.919, "positions_angstrom": {"Sb": [[5.451, 7.292, 14.713], [10.315, 6.854, 3.389], [0.504, 14.549, 8.918], [5.021, 13.854, 11.969], [5.795, 11.828, 8.505], [1.623, 3.609, 9.022], [11.168, 10.266, 14.181], [14.624, 7.497, 10.28], [1.773, 5.298, 3.966], [2.796, 2.074, 1.927], [13.64, 9.052, 2.151], [7.286, 0.072, 5.057], [6.041, 2.14, 8.129], [9.737, 2.573, 2.722], [13.211, 13.673, 13.903], [11.536, 0.963, 5.875], [4.768, 5.097, 11.554], [4.454, 10.105, 12.278], [6.312, 6.175, 3.541], [13.831, 8.322, 6.226], [0.637, 10.321, 13.427], [13.49, 6.677, 13.855], [1.616, 1.69, 12.547], [8.471, 11.053, 11.371], [12.782, 3.572, 10.663], [8.537, 7.329, 7.047], [11.734, 3.259, 14.421], [1.996, 10.102, 8.142], [9.91, 12.109, 7.308], [2.669, 13.069, 6.064], [12.607, 11.513, 10.431], [7.964, 4.28, 13.734], [7.639, 9.821, 3.84], [13.758, 2.395, 3.111]], "Se": [[10.97, 12.73, 12.867], [14.357, 2.041, 8.748], [3.007, 11.12, 14.414], [2.384, 4.597, 1.535], [3.219, 13.99, 3.68], [1.587, 8.264, 6.345], [14.101, 11.523, 0.379], [9.142, 9.137, 12.998], [11.744, 7.761, 0.622], [9.778, 14.647, 4.267], [1.239, 4.177, 11.531], [10.319, 10.347, 9.205], [12.761, 1.646, 12.436], [6.249, 8.055, 5.385], [11.58, 1.302, 1.248], [9.431, 11.04, 1.73], [13.96, 4.364, 0.189], [2.329, 8.483, 10.202], [4.638, 14.206, 7.22], [8.158, 2.052, 6.669], [7.481, 11.654, 6.44], [13.957, 9.661, 8.94], [11.71, 3.331, 4.807], [3.545, 12.055, 10.746], [13.299, 0.063, 4.185], [5.977, 4.807, 0.447], [4.42, 10.134, 7.127], [1.057, 0.12, 6.457], [10.082, 4.831, 1.438], [0.902, 3.018, 4.802], [8.078, 7.82, 2.118], [12.875, 9.365, 12.377], [8.73, 13.96, 8.837]], "Te": [[6.236, 2.144, 3.278], [1.384, 10.388, 3.569], [1.203, 12.986, 2.356], [7.198, 6.46, 12.029], [10.942, 5.76, 7.972], [14.106, 11.042, 5.184], [3.304, 14.003, 14.198], [7.603, 1.584, 0.869], [0.411, 0.89, 1.009], [11.383, 7.277, 10.253], [12.878, 13.353, 8.133], [7.0, 2.352, 11.79], [10.473, 2.867, 9.126], [6.593, 4.872, 8.435], [4.087, 7.714, 2.324], [3.144, 0.991, 10.283], [4.176, 5.028, 5.562], [11.648, 11.206, 3.295], [8.741, 0.398, 12.588], [3.967, 2.031, 14.173], [14.585, 5.593, 8.147], [3.13, 6.611, 13.256], [6.162, 13.315, 2.463], [10.921, 5.402, 12.276], [6.685, 9.391, 9.968], [0.788, 7.927, 0.374], [6.443, 11.766, 13.473], [10.515, 0.178, 10.323], [13.598, 6.69, 3.836], [8.623, 13.483, 1.168], [5.267, 10.553, 2.387], [0.092, 12.991, 11.889], [4.222, 6.288, 9.075], [4.133, 2.255, 6.021], [8.811, 5.2, 5.199], [10.34, 9.009, 5.606]]}}, "structure_relaxed_by_dft": {"cubic_cell_side_angstrom": 15.012, "positions_angstrom": {"Sb": [[5.461, 7.316, 14.854], [10.131, 6.687, 3.378], [0.557, 14.633, 8.911], [5.014, 14.031, 11.911], [5.908, 11.956, 8.652], [1.552, 3.609, 9.046], [11.345, 10.293, 14.215], [14.632, 7.401, 10.255], [1.758, 5.442, 3.885], [2.608, 2.201, 2.111], [13.867, 9.02, 2.191], [7.412, 14.912, 5.058], [6.26, 2.209, 8.093], [9.708, 2.545, 2.708], [13.31, 13.768, 13.935], [11.621, 0.993, 5.829], [4.714, 5.279, 11.57], [4.347, 10.279, 12.346], [6.077, 6.118, 3.658], [14.143, 8.386, 6.301], [0.677, 10.516, 13.487], [13.532, 6.744, 13.885], [1.654, 1.809, 12.577], [8.512, 11.165, 11.584], [12.771, 3.578, 10.756], [8.322, 6.888, 7.201], [11.784, 3.278, 14.452], [2.075, 10.133, 8.13], [10.058, 12.108, 7.463], [2.821, 13.296, 6.073], [12.758, 11.607, 10.499], [7.917, 4.264, 13.859], [7.47, 9.772, 3.962], [13.758, 2.409, 3.046]], "Se": [[11.18, 12.761, 12.712], [14.434, 1.997, 8.861], [3.01, 11.236, 14.493], [2.312, 4.698, 1.464], [3.296, 14.119, 3.643], [1.796, 8.272, 6.337], [14.196, 11.647, 0.332], [9.208, 9.227, 13.168], [11.857, 7.863, 0.602], [9.915, 14.836, 4.119], [1.217, 4.287, 11.523], [10.489, 10.441, 9.417], [12.897, 1.709, 12.581], [6.104, 7.998, 5.474], [11.605, 1.364, 1.244], [9.431, 10.837, 1.767], [13.941, 4.472, 0.193], [2.369, 8.439, 10.183], [4.881, 14.39, 7.145], [8.36, 1.853, 6.7], [7.608, 11.683, 6.634], [14.115, 9.599, 8.975], [11.847, 3.384, 4.859], [3.468, 12.227, 10.76], [13.472, 0.108, 4.212], [5.944, 4.811, 0.474], [4.524, 10.334, 7.183], [1.161, 0.201, 6.476], [9.997, 4.894, 1.433], [1.048, 3.026, 4.565], [8.01, 7.808, 2.232], [12.96, 9.372, 12.375], [8.777, 13.986, 8.998]], "Te": [[6.204, 1.994, 3.391], [1.472, 10.455, 3.627], [1.319, 12.998, 2.351], [7.165, 6.544, 12.211], [10.961, 5.768, 8.016], [14.403, 11.132, 5.402], [3.427, 14.402, 14.232], [7.63, 1.572, 0.927], [0.417, 0.882, 0.971], [11.435, 7.302, 10.282], [12.957, 13.512, 8.208], [6.99, 2.291, 11.942], [10.488, 2.782, 9.233], [6.786, 4.966, 8.739], [4.01, 7.782, 2.321], [3.216, 1.133, 10.317], [4.136, 5.12, 5.733], [11.438, 10.908, 3.553], [8.851, 0.434, 12.709], [3.908, 2.198, 14.313], [14.613, 5.587, 8.075], [3.128, 6.745, 13.342], [6.315, 13.304, 2.432], [10.951, 5.436, 12.341], [6.793, 9.526, 10.074], [0.767, 8.049, 0.298], [6.36, 11.889, 13.532], [10.559, 0.153, 10.377], [13.756, 6.726, 3.86], [8.773, 13.247, 1.127], [5.293, 10.568, 2.337], [0.186, 13.232, 11.998], [4.162, 6.646, 9.17], [4.312, 2.345, 6.03], [8.646, 4.994, 5.157], [10.637, 9.361, 5.706]]}}, "structure_as_vasp_had_left_it": {"cubic_cell_side_angstrom": 15.008, "positions_angstrom": {"Sb": [[5.519, 7.318, 14.849], [10.205, 6.732, 3.401], [0.586, 14.655, 8.947], [5.027, 14.016, 11.892], [5.902, 11.954, 8.625], [1.573, 3.642, 9.054], [11.321, 10.303, 14.233], [14.6, 7.412, 10.286], [1.774, 5.441, 3.844], [2.616, 2.181, 2.11], [13.848, 9.025, 2.205], [7.404, 14.902, 5.063], [6.24, 2.228, 8.082], [9.693, 2.542, 2.717], [13.294, 13.774, 13.932], [11.629, 0.981, 5.839], [4.714, 5.275, 11.585], [4.323, 10.263, 12.316], [6.133, 6.112, 3.642], [14.12, 8.349, 6.313], [0.663, 10.497, 13.493], [13.515, 6.735, 13.898], [1.659, 1.803, 12.581], [8.506, 11.154, 11.559], [12.802, 3.574, 10.771], [8.281, 6.972, 7.182], [11.754, 3.282, 14.479], [2.064, 10.127, 8.13], [10.079, 12.145, 7.482], [2.798, 13.296, 6.084], [12.749, 11.59, 10.505], [7.945, 4.242, 13.858], [7.489, 9.8, 3.947], [13.745, 2.369, 3.023]], "Se": [[11.154, 12.755, 12.723], [14.445, 2.019, 8.867], [3.004, 11.233, 14.478], [2.335, 4.675, 1.425], [3.262, 14.11, 3.645], [1.777, 8.248, 6.344], [14.174, 11.638, 0.347], [9.193, 9.225, 13.165], [11.833, 7.86, 0.613], [9.923, 14.813, 4.14], [1.236, 4.302, 11.541], [10.479, 10.424, 9.399], [12.898, 1.696, 12.597], [6.111, 8.003, 5.464], [11.591, 1.338, 1.253], [9.395, 10.87, 1.758], [13.923, 4.468, 0.224], [2.364, 8.439, 10.184], [4.889, 14.387, 7.114], [8.351, 1.862, 6.698], [7.628, 11.716, 6.616], [14.106, 9.607, 8.979], [11.848, 3.368, 4.829], [3.463, 12.23, 10.727], [13.483, 0.078, 4.226], [5.959, 4.801, 0.469], [4.511, 10.336, 7.152], [1.172, 0.236, 6.506], [9.989, 4.867, 1.428], [1.068, 3.017, 4.525], [8.051, 7.818, 2.24], [12.949, 9.374, 12.394], [8.824, 13.988, 8.981]], "Te": [[6.194, 1.998, 3.382], [1.439, 10.441, 3.644], [1.289, 12.978, 2.34], [7.182, 6.534, 12.203], [10.916, 5.801, 8.044], [14.354, 11.117, 5.419], [3.419, 14.39, 14.206], [7.622, 1.553, 0.905], [0.425, 0.856, 0.941], [11.419, 7.316, 10.315], [12.962, 13.511, 8.212], [7.011, 2.296, 11.898], [10.518, 2.791, 9.227], [6.784, 4.989, 8.728], [4.039, 7.756, 2.32], [3.211, 1.139, 10.294], [4.148, 5.141, 5.711], [11.397, 10.898, 3.559], [8.846, 0.415, 12.672], [3.93, 2.19, 14.294], [14.562, 5.583, 8.108], [3.163, 6.798, 13.345], [6.264, 13.308, 2.447], [10.948, 5.421, 12.362], [6.777, 9.506, 10.051], [0.76, 8.035, 0.324], [6.35, 11.875, 13.516], [10.622, 0.158, 10.374], [13.757, 6.701, 3.868], [8.731, 13.305, 1.14], [5.276, 10.559, 2.335], [0.176, 13.204, 11.995], [4.167, 6.627, 9.166], [4.307, 2.364, 5.999], [8.718, 5.038, 5.188], [10.573, 9.204, 5.62]]}}, "notes_on_the_results": {"why_null": "Values of youngs_modulus_gpa, bulk_modulus_gpa and shear_modulus_gpa that aren't known to be sound are left out."}, "run_times": ["melt and quench on a learned NEP in LAMMPS, and an anneal on PET-MAD-S 1.6, 6 runs (97 to 103 atoms): 778 to 1,033 s each on 4 vCPUs (AMD EPYC).", "r²SCAN+rVV10 relaxation in our DFT code, 6 runs (97 to 103 atoms): 106 to 757 s each on 8 vCPUs (AMD EPYC, Intel Xeon).", "r²SCAN optical spectrum and HSE06 levels in our DFT code, 6 runs (97 to 103 atoms): 128 to 286 s each on 16 vCPUs (AMD EPYC, Intel Xeon)."]}